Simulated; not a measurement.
{"formula": "C16H22La2O14P4", "space_group": "P-1", "property": "band gap", "method": {"name": "HSE06, without phonons or spin–orbit coupling, but for the values that name the coupling", "program": "dft"}, "notes": ["Coordinates of k are in the reciprocal axes of the conventional cell."], "structure": {"cell": {"a": 5.675, "b": 9.578, "c": 11.739, "alpha": 104.57, "beta": 96.38, "gamma": 105.55}, "sites": [["La", "2i", 0.141, 0.3206, 0.4975], ["H", "2i", 0.0302, 0.4963, 0.1606], ["H", "2i", 0.0538, 0.2695, 0.8467], ["H", "2i", 0.0988, 0.3287, 0.1626], ["H", "2i", 0.199, 0.64, 0.0407], ["H", "2i", 0.2454, 0.1627, 0.7922], ["H", "2i", 0.2867, 0.8577, 0.04], ["H", "2i", 0.3283, 0.9816, 0.8809], ["H", "2i", 0.3696, 0.8783, 0.668], ["H", "2i", 0.3728, 0.7132, 0.6576], ["H", "2i", 0.4564, 0.8342, 0.3225], ["H", "2i", 0.4632, 0.6874, 0.8922], ["C", "2i", 0.0271, 0.0737, 0.9098], ["C", "2i", 0.0616, 0.1533, 0.8151], ["C", "2i", 0.1589, 0.9192, 0.0226], ["C", "2i", 0.1846, 0.9908, 0.9334], ["C", "2i", 0.1835, 0.4497, 0.1738], ["C", "2i", 0.3329, 0.5791, 0.0231], ["C", "2i", 0.3495, 0.4746, 0.0854], ["C", "2i", 0.4799, 0.6048, 0.9388], ["P", "2i", 0.1591, 0.9385, 0.3247], ["P", "2i", 0.325, 0.5327, 0.3303], ["O", "2i", 0.0793, 0.8532, 0.4128], ["O", "2i", 0.1056, 0.5256, 0.3975], ["O", "2i", 0.1892, 0.1058, 0.3609], ["O", "2i", 0.2626, 0.776, 0.6577], ["O", "2i", 0.422, 0.9223, 0.299], ["O", "2i", 0.4744, 0.436, 0.3726], ["O", "2i", 0.4958, 0.3076, 0.6445]], "relaxed_in": "r²SCAN+rVV10", "starting_structure": "a measured one from the Crystallography Open Database"}, "values": {"band_gap_eV": 4.92, "gap_type": "direct", "valence_top_at": "zone-boundary point k = (0.5, −0.5, 0)", "conduction_bottom_at": "zone-boundary point k = (0.5, −0.5, 0)", "least_direct_gap_eV": 4.92, "band_gap_with_spin_orbit_eV": 4.92}, "ground_state": {"method": "r²SCAN+rVV10", "program": "dft", "energy_above_hull_meV_per_atom": 94, "band_gap_eV": 4.13, "magnetic_order": "none"}, "notes_on_the_results": {"notes": ["The valence bands are as high at Γ, to within 0.01 eV.", "The conduction bands are as low at the zone-boundary point k = (−0.5, 0.5, 0.5), to within 0.01 eV.", "Spin–orbit coupling doesn't change the gap in r²SCAN on this structure, and so is taken not to change HSE06's."], "on_the_method": {"known_error": "In our tests on crystals other than halides to which it gave 4 to 6 eV, HSE06 missed 14 measured band gaps by 0.4 eV on average, nearly always too narrow, and 28 edges of absorption by as much, either way."}}, "run_times": {"this_property": ["HSE06 single point with band energies (58 atoms, 12 k-points, bands at 5 k-points): 49 s on 32 vCPUs (AMD EPYC).", "r²SCAN single point, 2 runs (58 atoms): 12 s (24 k-points) and 27 s (84 k-points) on 16 vCPUs (AMD EPYC).", "r²SCAN single point with band energies, 3 runs (58 atoms, 24 k-points): from 16 s (bands at 15 k-points) to 48 s (bands at 107 k-points) on 16 vCPUs (AMD EPYC), summing to 87 s.", "r²SCAN+SOC single point with band energies (58 atoms, 24 k-points, with a search for the band edges over many further k-points): 41 s on 16 vCPUs (AMD EPYC).", "Together these used 71 vCPU-minutes.", "Of these, the runs added for a study of the band edges with spin–orbit coupling (methods run: r²SCAN, r²SCAN+SOC) used 45 vCPU-minutes.", "A calculation may also rest on runs that weren't added for it."]}}